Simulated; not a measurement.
{"formula": "La2AuGe", "space_group": "P2_1/m", "property": "relaxed structure and formation energy", "method": {"name": "r²SCAN", "program": "our DFT code", "known_error": "On alloys and other crystals with few anions or none in our tests, it missed measured formation enthalpies by 0.05 eV per atom and volumes by 1.5% on average. Its competing phases and elements may have used any of our builds. Put on one zero, their energies agreed within 0.13 meV per atom in nine of ten, but about one magnetic run in fifty ended in another state."}, "notes": ["A learned potential took the relaxation's first steps, and DFT finished it. No distortion of lower symmetry was looked for, except any that an order of spins or orbitals brings, so the crystal may be unstable against one.", "The values with spin–orbit coupling rest on a further run, with no atom moved and the spins started along c. All the others leave it out. In our tests on six compounds, our DFT code and VASP differed by 0.01 eV per atom on average in the coupling's effect on the formation energy.", "The hull is built from a list of measured and predicted phases of these elements, in the same method. Most of those were relaxed by a learned potential and then loosely by DFT, which in a few left the potential's cell as it was.", "In our tests the cohesive energies of 22 transition metals missed by 0.4 eV per atom on average, and a compound carries its elements' errors in proportion.", "The states at the Fermi level are averaged over about 0.1 eV.", "A label such as La1 counts that element's sites, in the structure's order.", "The formation energy is relative to double hcp La, fcc Au and diamond Ge."], "caution": "Some of these results are doubtful; see the notes after them.", "values": {"formation_energy_eV_per_atom": -0.898, "energy_above_hull_meV_per_atom": 49, "cohesive_energy_eV_per_atom": 4.69, "band_gap_eV": 0.0, "states_at_fermi_level_per_eV_per_atom": 0.7, "unenhanced_sommerfeld_coefficient_mJ_per_K2_per_mol_of_atoms": 1.65, "density_g_per_cm3": 8.14, "volume_Å3_per_atom": 27.92, "magnetic_order": "ferromagnetic", "kind_of_order_is_decided_in_this_method": false, "net_moment_μB_per_formula_unit": 0.57, "formation_energy_with_spin_orbit_eV_per_atom": -0.91, "band_gap_with_spin_orbit_eV": 0.0, "states_at_fermi_level_with_spin_orbit_per_eV_per_atom": 0.75, "dimensions_of_bonding": 3, "is_polar": false, "nearest_neighbours_Å": {"Au–Ge": 2.97, "La–Au": 3.15}, "neighbours": {"La1": "3 Au (2 at 3.17 and 1 at 3.38 Å), 4 Ge (2 at 3.18, 1 at 3.22 and 1 at 3.33 Å) and 6 La (2 at 3.97, 2 at 4.03 and 2 at 4.05 Å)", "La2": "4 Au (2 at 3.15, 1 at 3.28 and 1 at 3.30 Å), 3 Ge (2 at 3.17 and 1 at 3.31 Å) and 8 La at 3.88 to 4.27 Å", "Au": "2 Ge at 2.97 Å and 7 La at 3.15 to 3.38 Å", "Ge": "2 Au at 2.97 Å and 7 La at 3.17 to 3.33 Å"}, "lowest_mixture_of_other_formulas": [{"formula": "La4Ge3", "space_group": "I-43d", "share_of_atoms": 0.438, "formation_energy_eV_per_atom": -0.974, "structure_is_by_analogy": true}, {"formula": "LaAu", "space_group": "Cmcm", "share_of_atoms": 0.375, "formation_energy_eV_per_atom": -0.9, "structure_is_from": "the Materials Project"}, {"formula": "LaAuGe", "space_group": "P6_3mc", "share_of_atoms": 0.188, "formation_energy_eV_per_atom": -0.977, "structure_is_from": "the Materials Project"}], "energy_above_that_mixture_meV_per_atom": 49}, "structure": {"cell": {"a": 6.199, "b": 4.525, "c": 8.608, "beta": 112.33}, "sites": [["La", "2e", 0.207, 0.25, 0.4262], ["La", "2e", 0.7033, 0.25, 0.9321], ["Au", "2e", 0.1283, 0.25, 0.7934], ["Ge", "2e", 0.6274, 0.25, 0.2929]], "relaxed_in": "r²SCAN", "before_relaxation": {"source": "a calculated one from the Alexandria database", "space_group": "P2_1/m", "cell": {"a": 6.207, "b": 4.541, "c": 8.531, "beta": 111.32}, "sites": [["La", "2e", 0.2027, 0.25, 0.4245], ["La", "2e", 0.7069, 0.25, 0.9337], ["Au", "2e", 0.1341, 0.25, 0.7902], ["Ge", "2e", 0.6182, 0.25, 0.2953]]}}, "notes_on_the_results": {"notes": ["Learned potentials relaxed some other structures of this formula and put them higher, and DFT didn't calculate them, so one may still be lower. The nearest is in space group Fm-3m, and is estimated to lie about 55 meV per atom higher.", "The relaxed crystal is itself among the listed phases, one from Alexandria.", "The magnetic order is undecided, since the lowest states are too close to rank with confidence. DFT often gives a metal weak moments that the real one lacks, so this one's may not be real."]}, "run_times": {"relaxation_and_ground_state": ["The learned potential PET-MAD, first guess at the structure, which DFT may not use (8 atoms): 13 s on 4 vCPUs (AMD EPYC).", "Our DFT code, r²SCAN single point, 8 runs (8 atoms): from 13 s (150 k-points, light settings) to 1.9 min (150 k-points, spin-polarised, light settings) on 4 vCPUs (AMD EPYC), summing to 5.3 min.", "Our DFT code, r²SCAN single point, 4 runs: from 11 s (8 atoms, 378 k-points) to 35 s (16 atoms, 72 k-points, spin-polarised, light settings) on 16 vCPUs (AMD EPYC), summing to 83 s.", "Our DFT code, r²SCAN relaxation, 2 runs (8 atoms, 180 k-points, 6 steps): 18 s and 35 s (spin-polarised) on 16 vCPUs (AMD EPYC).", "Our DFT code, r²SCAN single point with band energies (8 atoms, 384 k-points, bands at 297 k-points, spin-polarised): 33 s on 16 vCPUs (AMD EPYC).", "Our DFT code, r²SCAN single point with density of states (8 atoms, 96 k-points, 768-point k-mesh for the density of states, spin-polarised): 20 s on 16 vCPUs (AMD EPYC).", "Our DFT code, r²SCAN+SOC single point with density of states (8 atoms, 96 k-points, 768-point k-mesh for the density of states): 78 s on 16 vCPUs (AMD EPYC).", "Together these used 93 vCPU-minutes."]}}